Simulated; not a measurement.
{"property": "hyperfine couplings of a paramagnetic defect, as ESR and ENDOR would see them", "host": "β-Si₃N₄", "formula": "Si3N4", "defect": "C on a site of Si next to a vacancy of Si", "symbol": "C_Si–v_Si", "charge": 0, "spin_S": "1", "method": "Every coupling is calculated by DFT, and not measured, in the plane-wave PAW program VASP 6.6.1 (a patched build), with the tensors as in Szász, Hornos, Marsman and Gali (Phys. Rev. B 88, 075202). Each is under its method's name: the screened hybrid HSE06; DD-PBE0, an unscreened hybrid with a share of 1/ε∞ = 0.248 of exact exchange (with ε∞ from r²SCAN in our DFT code); the meta-GGA r²SCAN; or the GGA PBEsol. With less exact exchange a trapped carrier tends to spread further. The cell has 168 sites, on r²SCAN's lattice from our DFT code, with the Γ point alone, a cutoff of 400 eV and the PAW files C, N and Si_GW. The starting structure and the spin came from an earlier search over sites, shapes and spins, in r²SCAN and HSE06 in our DFT code. HSE06 relaxed it at that spin, aiming at forces under 0.05 eV/Å. Each method was then made self-consistent at that one structure and spin, from HSE06's orbitals. The contact term includes VASP's perturbative term for the core's polarisation at C and N, which VASP finds with a GGA's potential in every method. It leaves out the frozen core's polarisation at Si. No zero-field splitting is given, since this method can't give one for spins on heavier atoms or on separate anions. The calculation is scalar-relativistic, with no spin–orbit coupling, and so has no g shift and no orbital term. It has no vibrations either. Nuclear spins, moments and abundances are from EasySpin's table, after Stone (IAEA INDC(NDS)-0658 and 0650).", "lab_check": "For nuclei other than transition-metal guests' own, the method passed its check against 73 measured couplings of 45 centres: HSE06's median error in a coupling's size was 7%, with 65 within 30%. DD-PBE0's was 7%, r²SCAN's 10% and PBEsol's 19%. HSE06's median error in 16 measured quadrupole couplings' sizes was 8%, and 58 of 71 centres had the point group of their source's model. Signs weren't checked, and many of the measured values were read from abstracts or from others' tables. Another 8 measured centres have no finished calculation.", "known_error": "In tests in HSE06 on a few centres, the largest coupling of the atom with the most spin changed by up to 7% in a cell twice as large (5 centres, in SiC, AlN, Si₃N₄ and HfO₂), by up to 3% with a higher cutoff and finer grids (9 centres), and by under 1% when relaxed further (10). In the first two of those tests, weaker couplings changed by up to 11% and 6%. All of those were at the Γ point. For five more centres in smaller cells of InGaZnO₄, In₂O₃ and ZnO, three of them at a mean-value point, the higher cutoff and finer grids changed none by over 4%. In narrower gaps the spin reaches further, and the errors are larger: for Se⁺ in Si, in PBEsol, 512 sites on a mesh changed the nearest Si's coupling by about 20%, and a weaker one by over a factor of two. Each PAW file was tested on a few small radicals or free ions, against all-electron X2C in PySCF in the same functional, with the coupling's operator by our own code. Each isotope below has VASP's error in a for the worst test with s-like spin, and for the worst with pure p or d spin, whose a comes from polarisation alone, where there was such a test. Those errors are percentages of the all-electron HSE06 value, and a positive one lies on the side away from zero. With p or d spin, much of r²SCAN's and PBEsol's difference from HSE06 in a is this error in the core's treatment, so b and the atoms' spins compare the functionals more fairly. The field gradients weren't tested in that way. Quadrupole couplings of B, Zn, Ga, Ge and In may be somewhat off. Searching 61 defects again, with three times the random moves, found a lower state at 7 of their 183 stable charges (4%).", "definitions": "Couplings are for H = S·A·I, with the state's whole spin S, and include the sign of the isotope's magnetic moment. The isotropic part a is the contact term. The axial part b is half of the dipolar principal value of largest size, so an axial tensor has a + 2b along its axis and a − b across it. At g = 2, 28.0 MHz splits a line by 1 mT. Vzz is the electric field gradient's principal value of largest size, and η is |Vxx − Vyy|/|Vzz|. In the methods other than HSE06, b and Vzz are from the principal values whose axes lie nearest to HSE06's. An atom's spin is the net spin, in electrons, of all the space that is nearer to it than to any other atom, so a vacancy's is shared among its neighbours. The parts by angular momentum are those within its PAW sphere, which misses much of a diffuse orbital and can take in some of a neighbour's. Places are in Å from the defect's middle. They and the axes are in the Cartesian frame of the primitive cell below. A small v is a vacancy.", "notes": ["Another state, with Sz = 0, was relaxed too, and in HSE06 lies 0.00 eV above this one, which is too close to tell which is the ground state. That one has opposed spins, and so is a mixture of spin states, whose own energies usually lie further apart."], "structure_in_HSE06": {"in_words": "One C lies 0.78 Å from a 4-fold site of Si, with 3 N at 1.28 to 1.43 Å. A 4-fold site of Si is empty, 3.08 Å from the C. Of the host's other atoms, these have drawn together: N–N from 2.91 to 1.37 Å.", "atoms_as_element_x_y_z_spin": ["C -0.34 0.19 1.49 0.00", "N -0.13 0.77 0.37 0.03", "N -1.03 -1.06 1.49 0.00", "N 0.05 0.73 2.76 0.00", "N 0.35 0.78 -2.99 0.09", "N -1.01 -1.40 -1.50 0.76", "N 2.02 -1.42 -0.73 0.47", "N 2.02 -1.43 0.65 0.41"]}, "spin_on_all_atoms_by_element": {"HSE06": {"C": 0.0, "N": 1.96, "Si": 0.04}, "DD-PBE0": {"C": 0.0, "N": 1.96, "Si": 0.04}, "r²SCAN": {"C": 0.0, "N": 1.97, "Si": 0.03}, "PBEsol": {"C": 0.0, "N": 1.93, "Si": 0.07}}, "isotopes": {"¹³C": {"I": "1/2", "γ/2π_MHz/T": 10.708, "natural_abundance_percent": 1.07, "tests_on_radicals": {"with s-like spin": {"all_electron_a_in_HSE06_MHz": 288, "VASP's_error_percent": {"HSE06": 1, "r²SCAN": 9, "PBEsol": 5}}, "with pure p spin": {"all_electron_a_in_HSE06_MHz": 83.2, "VASP's_error_percent": {"HSE06": 5, "r²SCAN": 40, "PBEsol": 19}}, "VASP's_error_in_b_in_HSE06_percent": 3}}, "¹⁴N": {"I": "1", "γ/2π_MHz/T": 3.078, "Q_barn": 0.02044, "natural_abundance_percent": 99.632, "tests_on_radicals": {"with s-like spin": {"all_electron_a_in_HSE06_MHz": 127, "VASP's_error_percent": {"HSE06": 2, "r²SCAN": 13, "PBEsol": 5}}, "with pure p spin": {"all_electron_a_in_HSE06_MHz": 26.2, "VASP's_error_percent": {"HSE06": 6, "r²SCAN": 67, "PBEsol": 22}}, "VASP's_error_in_b_in_HSE06_percent": 3}}, "²⁹Si": {"I": "1/2", "γ/2π_MHz/T": -8.465, "natural_abundance_percent": 4.6832, "tests_on_radicals": {"with s-like spin": {"all_electron_a_in_HSE06_MHz": -416, "VASP's_error_percent": {"HSE06": 1, "r²SCAN": -5, "PBEsol": 2}}, "with pure p spin": {"all_electron_a_in_HSE06_MHz": -145, "VASP's_error_percent": {"HSE06": 3, "r²SCAN": -15, "PBEsol": 8}}, "VASP's_error_in_b_in_HSE06_percent": -1}}}, "about_the_shells": "No symmetry was imposed on the runs. The approximate point group has those of the crystal's operations that keep the nearby atoms within 0.07 Å (0.2 Å in a flexible network, if its bonds match), and the main spins and their couplings within 15%, in HSE06 or on a mesh if one was run. Spins and tensors are averaged over it, since the supercell and its k-point often have less symmetry than the defect. Where they split like nuclei by more than that, the group found is too low. A shell is the nuclei of one element that lie about as far from the defect's middle and whose principal values match within about 5% of the largest, by symmetry or by chance. Its values are their mean, and its place, neighbours and axis are those of one of them. Only the defect's own atoms, those with the most spin and the most strongly coupled are given, and none that lies nearly as close to the defect's image in the next cell. The values are for one frozen structure, whose spin can be gathered on fewer atoms than ESR finds. A real centre that hops or tunnels between like distortions shows their average, and one on another of the host's sites may differ.", "approximate_point_group": "C1", "shells": [{"nucleus": "¹³C", "count": 1, "role": "the defect's own", "place_Å": "-0.34 0.19 1.49", "from_the_nearest_atom_with_the_most_spin_Å": 3.46, "neighbours": "3 N at 1.28 to 1.43 Å", "spin_on_each_atom": {"HSE06": 0.0, "DD-PBE0": 0.0, "r²SCAN": -0.001, "PBEsol": 0.002}, "spin_in_its_sphere_in_HSE06": {"p": -0.002}, "isotropic_a_MHz": {"HSE06": -1.12, "DD-PBE0": -1.11, "r²SCAN": -1.65, "PBEsol": -1.18}, "core's_part_of_a_in_HSE06_MHz": 0.23, "axial_b_MHz": {"HSE06": 0.26, "DD-PBE0": 0.26, "r²SCAN": 0.27, "PBEsol": 0.23}, "principal_values_in_HSE06_MHz": [-1.42, -1.33, -0.61], "axis_of_b_in_HSE06": "-0.24 0.32 0.92"}, {"nucleus": "¹⁴N", "count": 1, "role": "the one with the most spin in HSE06", "place_Å": "-1.01 -1.40 -1.50", "neighbours": "2 Si at 1.70 to 1.72 Å", "spin_on_each_atom": {"HSE06": 0.758, "DD-PBE0": 0.76, "r²SCAN": 0.698, "PBEsol": 0.578}, "spin_in_its_sphere_in_HSE06": {"s": 0.024, "p": 0.498}, "isotropic_a_MHz": {"HSE06": 21.1, "DD-PBE0": 20.9, "r²SCAN": 30.3, "PBEsol": 15.4}, "core's_part_of_a_in_HSE06_MHz": -17.9, "axial_b_MHz": {"HSE06": 17.8, "DD-PBE0": 17.9, "r²SCAN": 16.7, "PBEsol": 13.2}, "principal_values_in_HSE06_MHz": [56.7, 3.73, 2.74], "axis_of_b_in_HSE06": "0.18 0.98 -0.03", "quadrupole_coupling_eQVzz/h_MHz": {"HSE06": 4.26, "DD-PBE0": 4.29, "r²SCAN": 3.75, "PBEsol": 2.67}, "η_in_HSE06": 0.6}, {"nucleus": "¹⁴N", "count": 1, "place_Å": "2.02 -1.42 -0.73", "from_the_nearest_atom_with_the_most_spin_Å": 3.12, "neighbours": "1 N at 1.37 Å and 2 Si at 1.84 to 1.85 Å", "spin_on_each_atom": {"HSE06": 0.465, "DD-PBE0": 0.466, "r²SCAN": 0.457, "PBEsol": 0.429}, "spin_in_its_sphere_in_HSE06": {"s": 0.018, "p": 0.316}, "isotropic_a_MHz": {"HSE06": 18.8, "DD-PBE0": 18.6, "r²SCAN": 23.2, "PBEsol": 13.2}, "core's_part_of_a_in_HSE06_MHz": -12.6, "axial_b_MHz": {"HSE06": 12.8, "DD-PBE0": 12.8, "r²SCAN": 12.7, "PBEsol": 11.5}, "principal_values_in_HSE06_MHz": [44.3, 6.17, 5.77], "axis_of_b_in_HSE06": "0.76 -0.65 0.07", "quadrupole_coupling_eQVzz/h_MHz": {"HSE06": 3.66, "DD-PBE0": 3.66, "r²SCAN": 3.81, "PBEsol": 3.62}, "η_in_HSE06": 0.24}, {"nucleus": "¹⁴N", "count": 1, "place_Å": "2.02 -1.43 0.65", "from_the_nearest_atom_with_the_most_spin_Å": 3.71, "neighbours": "1 N at 1.37 Å and 2 Si at 1.84 to 1.85 Å", "spin_on_each_atom": {"HSE06": 0.409, "DD-PBE0": 0.41, "r²SCAN": 0.401, "PBEsol": 0.383}, "spin_in_its_sphere_in_HSE06": {"s": 0.016, "p": 0.275}, "isotropic_a_MHz": {"HSE06": 15.7, "DD-PBE0": 15.5, "r²SCAN": 19.4, "PBEsol": 10.6}, "core's_part_of_a_in_HSE06_MHz": -11.0, "axial_b_MHz": {"HSE06": 11.2, "DD-PBE0": 11.2, "r²SCAN": 11.1, "PBEsol": 10.1}, "principal_values_in_HSE06_MHz": [38.1, 4.54, 4.32], "axis_of_b_in_HSE06": "0.76 -0.65 -0.07", "quadrupole_coupling_eQVzz/h_MHz": {"HSE06": 3.79, "DD-PBE0": 3.79, "r²SCAN": 3.94, "PBEsol": 3.69}, "η_in_HSE06": 0.13}, {"nucleus": "²⁹Si", "count": 1, "place_Å": "-1.82 -1.62 -0.02", "from_the_nearest_atom_with_the_most_spin_Å": 1.7, "neighbours": "4 N at 1.70 to 1.80 Å", "spin_on_each_atom": {"HSE06": 0.003, "DD-PBE0": 0.003, "r²SCAN": 0.0, "PBEsol": 0.004}, "spin_in_its_sphere_in_HSE06": {"s": -0.004, "p": -0.006, "d": 0.009}, "isotropic_a_MHz": {"HSE06": 15.8, "DD-PBE0": 15.8, "r²SCAN": 15.3, "PBEsol": 11.2}, "axial_b_MHz": {"HSE06": -0.84, "DD-PBE0": -0.84, "r²SCAN": -0.72, "PBEsol": -0.73}, "principal_values_in_HSE06_MHz": [17.0, 16.3, 14.2], "axis_of_b_in_HSE06": "-0.39 0.38 0.84"}, {"nucleus": "²⁹Si", "count": 1, "place_Å": "-1.86 -1.69 -2.97", "from_the_nearest_atom_with_the_most_spin_Å": 1.72, "neighbours": "4 N at 1.72 to 1.74 Å", "spin_on_each_atom": {"HSE06": 0.002, "DD-PBE0": 0.003, "r²SCAN": 0.0, "PBEsol": 0.005}, "spin_in_its_sphere_in_HSE06": {"s": -0.003, "p": -0.006, "d": 0.008}, "isotropic_a_MHz": {"HSE06": 14.5, "DD-PBE0": 14.4, "r²SCAN": 13.9, "PBEsol": 9.8}, "axial_b_MHz": {"HSE06": -0.72, "DD-PBE0": -0.73, "r²SCAN": -0.61, "PBEsol": -0.64}, "principal_values_in_HSE06_MHz": [15.3, 15.0, 13.0], "axis_of_b_in_HSE06": "0.41 -0.31 0.86"}, {"nucleus": "¹⁴N", "count": 1, "place_Å": "0.35 0.78 -2.99", "from_the_nearest_atom_with_the_most_spin_Å": 2.97, "neighbours": "2 Si at 1.63 to 1.64 Å", "spin_on_each_atom": {"HSE06": 0.085, "DD-PBE0": 0.084, "r²SCAN": 0.117, "PBEsol": 0.158}, "spin_in_its_sphere_in_HSE06": {"s": 0.006, "p": 0.059}, "isotropic_a_MHz": {"HSE06": 7.35, "DD-PBE0": 7.31, "r²SCAN": 9.54, "PBEsol": 8.12}, "core's_part_of_a_in_HSE06_MHz": -2.03, "axial_b_MHz": {"HSE06": 2.07, "DD-PBE0": 2.03, "r²SCAN": 2.73, "PBEsol": 3.44}, "principal_values_in_HSE06_MHz": [11.5, 5.48, 5.08], "axis_of_b_in_HSE06": "-0.59 -0.50 0.63", "quadrupole_coupling_eQVzz/h_MHz": {"HSE06": -0.96, "DD-PBE0": -0.96, "r²SCAN": -1.02, "PBEsol": -1.16}, "η_in_HSE06": 0.38}, {"nucleus": "²⁹Si", "count": 1, "place_Å": "1.52 -3.05 -1.43", "from_the_nearest_atom_with_the_most_spin_Å": 3.02, "neighbours": "4 N at 1.70 to 1.84 Å", "spin_on_each_atom": {"HSE06": -0.001, "DD-PBE0": -0.001, "r²SCAN": -0.002, "PBEsol": 0.002}, "spin_in_its_sphere_in_HSE06": {"s": -0.001, "p": -0.003, "d": 0.003}, "isotropic_a_MHz": {"HSE06": 5.95, "DD-PBE0": 5.93, "r²SCAN": 6.82, "PBEsol": 4.73}, "axial_b_MHz": {"HSE06": -0.66, "DD-PBE0": -0.66, "r²SCAN": -0.63, "PBEsol": -0.65}, "principal_values_in_HSE06_MHz": [6.93, 6.28, 4.64], "axis_of_b_in_HSE06": "0.60 0.48 0.64"}], "agreement_between_methods": {"about": "Each is against HSE06. The overlap is 1 − Σ|s − s′|/Σ(|s| + |s′|) over all atoms, and is 1 where their spins are the same. The counts and the mean are over the shells above that have a principal value of 5 MHz or more in HSE06, and the mean is of the changes' sizes, in the principal value whose axis lies nearest to that of HSE06's largest. DD-PBE0 has nearly HSE06's share of exact exchange in this host, so their agreement is little test.", "DD-PBE0": {"overlap_of_the_atoms'_spins": 1.0, "shells_with_the_same_sign_of_a": "7 of 7", "same_strongest_shell": true, "mean_change_in_the_largest_principal_value_percent": 0}, "r²SCAN": {"overlap_of_the_atoms'_spins": 0.96, "shells_with_the_same_sign_of_a": "7 of 7", "same_strongest_shell": true, "mean_change_in_the_largest_principal_value_percent": 12}, "PBEsol": {"overlap_of_the_atoms'_spins": 0.88, "shells_with_the_same_sign_of_a": "7 of 7", "same_strongest_shell": true, "mean_change_in_the_largest_principal_value_percent": 25}}, "host_crystal": {"space_group": "P6_3/m", "primitive_cell_Å": ["0.0000 0.0000 -2.9061", "3.8027 -6.5865 0.0000", "-7.6055 0.0000 0.0000"], "supercell_matrix": [[0, 2, 1], [0, 1, -1], [-4, -1, 0]], "nearest_image_Å": 13.2}, "run_times": ["a rough start in PBEsol or PBEsol+U, an HSE06 relaxation, and the couplings in HSE06 and then in the three other methods, in VASP (167 atoms): 4,072 s on 16 vCPUs (Intel Xeon).", "a rough start in PBEsol or PBEsol+U and an HSE06 relaxation of the other state, in VASP (167 atoms): 21,975 s on 16 vCPUs (Intel Xeon)."]}